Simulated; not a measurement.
{"property": "XPS core-level shifts at a defect", "host": "zinc-blende GaAs", "formula": "GaAs", "space_group": "F-43m", "defect": "C on a site of As next to Sn on a site of Ga", "symbol": "C_As–Sn_Ga(0)", "charge": 0, "series": ["Core-level shifts of Sn in zinc-blende GaAs", "Core-level shifts of C in zinc-blende GaAs", "Core-level shifts of the host's atoms around a guest on a site of As next to Sn on a site of Ga in zinc-blende GaAs"], "method": "Every value is calculated by DFT, and not measured, in the plane-wave PAW program VASP 6.6.1. The cell has 216 sites, on a lattice from r²SCAN in our DFT code, with one mean-value k-point, a cutoff of 410 eV, a finer grid for the density than usual and the PAW files As_GW, C, Ga_GW and Sn_d. The start is the lowest state of this charge in an earlier search of many sites, shapes and spins, in r²SCAN and HSE06. Its relaxation is in the meta-GGA r²SCAN, as a closed shell. That state's bonds, charges and core levels are used to choose at most three atoms, within 5.5 Å of the defect. On that structure, r²SCAN, the screened hybrid HSE06 and the GGA PBEsol give each one's binding energy as the difference of two total energies (ΔSCF), without and with a whole core hole. Its electron leaves the cell, the valence electrons relax, and the atoms and the other core electrons are held. The hole has no spin, and there is no spin–orbit coupling. Such an energy holds a constant of the PAW file, so only its shift is given, from a reference in the same supercell. Our own code aligns each cell with the perfect one by its far atoms' core levels, and takes out the potential of a charged defect's images, as Kumagai and Oba's point charges (Phys. Rev. B 89, 195205) in the crystal's calculated static permittivity. Bader charges are from critic2, with the smooth valence density summed in the whole density's basins, so they can differ from all-electron ones. The warm-ups start from neutral atoms' density, which in a charged cell draws a harmless warning from VASP's mixer (BRMIX).", "definitions": "A positive shift is to a higher binding energy. It's that between two peaks of one sample, with one Fermi level, in the limit of few defects. A defect that moves the Fermi level also moves all the peaks together, which isn't counted. A charged defect's own potential is counted, with no screening by free carriers or by a nearby defect of the other sign. The initial-state part is from the Kohn–Sham core level in the ground state, and the screening part is the rest, which is negative where the electrons screen the hole better than at the reference. The final state is the one that an SCF with a closed shell reached, and there are no satellites, widths or intensities. Few atoms lie beside a dilute defect, so a shift doesn't show that its peak could be seen. A small v is a vacancy.", "lab_check": "This method missed its lab check, whose mark was a mean miss of 25%. On 36 shifts of a host's atom with one or two known bonds changed, r²SCAN's mean miss was 0.63 eV, or 56% of the measured shifts' mean size (59% in HSE06 and 52% in PBEsol). Of the 34 that were measured at 0.3 eV or more, it gave 33 the right sign and 1 almost no shift, but it gave the smaller shift of Si–H in silicon the wrong sign. All are lines of O, C, Si, Ge or As, so no metal's line was checked, and none was measured at a lone defect in a bulk crystal. They are of the same bond at a surface, at an interface or in a film, where its strain, screening and charge differ. Our shift was too large in 13 of the 14 where our defect was charged (mostly O–H), and too small in 15 of the 22 where it was neutral. On 6 shifts between two forms of a guest, mostly in heavily doped or implanted samples, r²SCAN's mean miss was 2.55 eV (89%), with every sign right. Most of that miss is from two shifts in SiO₂ between forms of opposite charge, which it made about 2.5 times too large.", "known_error": "In our tests in r²SCAN, a cell about twice as large moved 35 shifts at 16 charged defects by a mean 0.02 eV (1.5% of their mean size) and at most 0.08, and 12 shifts at 6 neutral ones by a mean 0.04 eV (6%) and at most 0.15, at a deep defect in silicon. A cutoff of 600 eV with harder PAW files for the light elements moved 20 shifts by a mean 0.01 eV (0.7%). Like atoms' core levels in the perfect cells differ by up to 0.04 eV, and mostly by under 0.01, so a shift of under 0.1 eV means little. Searching 61 defects again, with three times the random moves, found a lower state at 7 of their 183 stable charges (4%).", "notes": ["With one k-point, atoms that should be alike beside a deep defect in silicon can differ in their places and shifts, and the most shifted of them is the one given. This host's narrow gap probably gives it the same error.", "This PAW file for As freezes the shallow 3d shell that holds the hole, which can put its shifts off, above all beside O or F. "], "lines": [{"line": "Sn 3d", "atom": "Sn1", "which": "the defect's own Sn", "neighbours_in_r²SCAN": "1 C at 2.21 Å and 3 As at 2.64 Å", "Bader_charge_in_r²SCAN_e": 1.0, "against": "the line of Sn_Ga(+1) in the same crystal", "shift_eV": {"r²SCAN": -0.28, "HSE06": -0.27, "PBEsol": -0.25}, "agreement_between_methods": "The three methods agree on the sign. They span 0.03 eV, or 11% of their mean size.", "parts_in_r²SCAN_eV": {"initial_state": -0.33, "screening": 0.05}, "alignment_and_images_included_in_r²SCAN_eV": -0.2, "reference_sites_in_r²SCAN": [{"neighbours": "4 As at 2.60 Å", "Bader_charge_e": 0.81}]}, {"line": "C 1s", "atom": "C2", "which": "the defect's own C", "neighbours_in_r²SCAN": "3 Ga at 2.06 Å and 1 Sn at 2.21 Å", "Bader_charge_in_r²SCAN_e": -1.25, "against": "the line of C_As(-1) in the same crystal", "shift_eV": {"r²SCAN": 0.5, "HSE06": 0.53, "PBEsol": 0.47}, "agreement_between_methods": "The three methods agree on the sign. They span 0.06 eV, or 12% of their mean size.", "parts_in_r²SCAN_eV": {"initial_state": 0.55, "screening": -0.05}, "alignment_and_images_included_in_r²SCAN_eV": 0.2, "reference_sites_in_r²SCAN": [{"neighbours": "4 Ga at 2.05 Å", "Bader_charge_e": -1.24}]}, {"line": "As 3d", "atom": "As7", "which": "the As whose bonds the defect changes most, or one of several such, which is on or near a site of its own, 2.6 Å from the nearest part of the defect", "neighbours_in_r²SCAN": "3 Ga at 2.46 to 2.48 Å and 1 Sn at 2.64 Å", "Bader_charge_in_r²SCAN_e": -0.68, "against": "the line of As in the perfect crystal", "shift_eV": {"r²SCAN": 0.17, "HSE06": 0.18, "PBEsol": 0.16}, "agreement_between_methods": "The three methods agree on the sign. They span 0.02 eV, or 12% of their mean size.", "parts_in_r²SCAN_eV": {"initial_state": 0.22, "screening": -0.05}, "alignment_and_images_included_in_r²SCAN_eV": 0.0, "reference_sites_in_r²SCAN": [{"neighbours": "4 Ga at 2.45 Å", "Bader_charge_e": -0.67}]}], "structure_in_r²SCAN": {"shape": "One Sn lies 0.35 Å from a 4-fold site of Ga, with 1 C at 2.21 Å and 3 As at 2.64 Å. One C lies on a 4-fold site of As, with 3 Ga at 2.06 Å and 1 Sn at 2.21 Å. Those two atoms are 2.21 Å apart.", "largest_force_eV_per_Å": 0.02, "triplet_above_the_closed_shell_at_this_structure_and_k_point_eV": 1.52, "nearest_and_most_shifted_atoms": {"columns": "atom, x, y and z (Å from the defect's middle), Bader charge (e), and initial-state shift (eV; As 3d, C 1s, Ga 2p and Sn 3d) from its own site in the perfect crystal, or for one of the defect's own atoms from its reference. The initial-state shifts of Ga are rough here, with the d shell frozen, which has moved them by up to 0.6 eV, or more than their size", "rows": ["Sn1 0.638 -0.638 0.638 +1.00 -0.33", "C2 -0.637 0.638 -0.638 -1.25 +0.55", "Ga3 -1.805 -0.599 -1.805 +0.81 -0.04", "Ga4 -1.805 1.805 0.599 +0.81 -0.04", "Ga5 0.599 1.805 -1.805 +0.81 -0.04", "As6 2.271 0.644 2.271 -0.68 +0.22", "As7 2.271 -2.271 -0.644 -0.68 +0.22", "As8 -0.644 -2.271 2.272 -0.68 +0.22", "As9 -3.361 0.579 -3.361 -0.67 -0.08", "As10 -0.578 3.362 -3.362 -0.67 -0.08", "As11 -3.361 3.362 -0.579 -0.67 -0.08", "As12 -0.599 -2.175 -3.350 -0.68 -0.05", "As13 -0.599 3.351 2.175 -0.68 -0.05", "As14 -3.350 0.600 2.176 -0.68 -0.05", "As15 2.176 3.351 -0.600 -0.68 -0.05", "As16 -3.350 -2.175 -0.600 -0.68 -0.05", "Ga17 3.667 -0.854 3.666 +0.67 +0.11", "Ga18 0.855 -3.666 3.666 +0.67 +0.11", "Ga19 3.667 -3.666 0.854 +0.67 +0.11", "Ga20 -4.816 2.005 -2.005 +0.66 -0.11", "Ga21 -2.005 4.817 -2.005 +0.66 -0.11"]}, "references": {"C_As(-1)": "One C lies on a 4-fold site of As, with 4 Ga at 2.05 Å.", "Sn_Ga(+1)": "One Sn lies on a 4-fold site of Ga, with 4 As at 2.60 Å."}, "primitive_cell_Å": ["2.8340 -2.8341 0.0000", "-2.8340 0.0000 -2.8340", "2.8340 2.8341 0.0000"], "supercell_matrix": [[3, 6, 3], [3, 0, 3], [3, 0, -3]], "nearest_image_Å": 17}, "run_times": ["r²SCAN relaxation in VASP, with core levels and a triplet's single point, 3 runs (216 atoms): 997 to 1,380 s each on 16 vCPUs (AMD EPYC).", "r²SCAN relaxation of the perfect cell in VASP, with core levels (216 atoms): 655 s on 16 vCPUs (AMD EPYC).", "r²SCAN single point in VASP, and its Bader charges in critic2, 4 runs (216 atoms): 688 to 1,137 s each on 16 vCPUs (AMD EPYC, Intel Xeon).", "r²SCAN single points without a core hole and with each, in VASP, from a semilocal warm-up, 4 runs (216 atoms): 1,392 to 2,692 s each on 16 vCPUs (AMD EPYC).", "HSE06 single point without a core hole, in VASP, from a semilocal warm-up, 4 runs (216 atoms): 1,531 to 3,072 s each on 16 vCPUs (AMD EPYC, Intel Xeon).", "HSE06 single point with a core hole, in VASP, from a semilocal warm-up, 6 runs (216 atoms): 1,671 to 2,286 s each on 16 vCPUs (AMD EPYC, Intel Xeon).", "PBEsol single points without a core hole and with each, in VASP, from a semilocal warm-up, 4 runs (216 atoms): 412 to 1,359 s each on 16 vCPUs (AMD EPYC, Intel Xeon).", "PBEsol single point without a core hole, in VASP, from a semilocal warm-up (216 atoms): 140 s on 16 vCPUs (Intel Xeon)."]}